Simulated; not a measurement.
{"formula": "In3AsTe3", "space_group": "Cm", "property": "lattice thermal conductivity", "of": {"temperature_K": 600}, "method": {"name": "the phonons' Boltzmann equation with three-phonon, four-phonon and isotope scattering, and wave-like tunnelling between branches, on forces from r²SCAN+rVV10", "program": "The DFT code, phono3py 4.13 and FourPhonon 1.3, with our own scripts for the force constants", "known_error": "In our test of r²SCAN near 300 K on 7 crystals with such strongly damped phonons, it was typically a factor of 1.4 from the measured value, and mostly too low."}, "notes": ["The crystal is taken as perfectly ordered, and any mixing of its elements on one kind of site, as in a solid solution, would usually lower the conductivity, and greatly if their masses differ widely.", "The conductivity is a mean over directions, for the perfect lattice as it is at 0 K, whether or not that survives to this temperature.", "The force constants were fitted to the forces in 206 randomly displaced supercells, without the long-range forces of Born charges, for which the crystal's gap in r²SCAN+rVV10 is too narrow.", "The strongest bonds set the cubic forces' share, which says little of a loosely held atom.", "The carriers' medians are weighted by the heat that each mode carries, and that of the free path needn't be the product of the other two. These medians follow whichever modes still carry the heat, so more scattering can raise them.", "Branches are counted from the lowest at each wavevector.", "The phonons' mesh has 1,530 wavevectors, and a listed mode's share of the heat is that of all its equivalent wavevectors together. The modes nearest Γ also stand for the longer waves that the mesh misses, so their shares, and those of the lowest frequencies, depend on the mesh. The four-phonon rates are sampled at random, so the lifetime and share of a mode that is scattered mostly that way can be far off.", "Tunnelling between branches is in the conductivity, and is left out of the shares of the heat and of the medians.", "The grains' walls are taken to scatter every phonon. The values by axis within one grain have the bulk crystal's tunnelling.", "An element's sites are numbered in the order in which the structure lists them.", "Wavevectors q are in the reciprocal axes of the conventional cell.", "The values leave out spin–orbit coupling.", "The remaining notes are on the crystal's structure and ground state.", "The ground state's two gaps alone don't show whether spin–orbit coupling has inverted the bands."], "caution": "Some of these results are doubtful; see the notes after them.", "structure": {"cell": {"a": 14.467, "b": 4.343, "c": 7.574, "beta": 99.51}, "sites": [["In", "2a", 0, 0, 0], ["In", "2a", 0.2426, 0, 0.774], ["In", "2a", 0.4942, 0, 0.5207], ["As", "2a", 0.4293, 0, 0.8245], ["Te", "2a", 0.1902, 0, 0.1027], ["Te", "2a", 0.6894, 0, 0.5347], ["Te", "2a", 0.9116, 0, 0.3126]], "relaxed_in": "r²SCAN+rVV10", "starting_structure": "a calculated one, made by putting other elements into a structure from the Materials Project or the Crystallography Open Database and relaxing it with the learned potential PET-OMat"}, "values": {"conductivity_W_per_m_K": 1.0, "conductivity_by_axis_W_per_m_K": {"a": 0.83, "b": 1.4, "c": 0.82}, "principal_conductivities_W_per_m_K": [0.75, 0.89, 1.4], "isotopically_pure_conductivity_W_per_m_K": 1.0, "conductivity_in_100_nm_grains_W_per_m_K": 0.84, "conductivity_by_axis_within_one_100_nm_grain_W_per_m_K": {"a": 0.65, "b": 1.2, "c": 0.67}, "frequency_below_which_heat_is_carried_in_100_nm_grains_cm-1": {"50%": 37, "90%": 63}, "percent_of_heat_by_the_lowest_three_branches_in_100_nm_grains": 57, "lattice_thermal_diffusivity_mm2_per_s": 0.83, "isochoric_heat_capacity_MJ_per_m3_K": 1.23, "heat_carriers": {"median_free_path_nm": 11, "median_speed_km_per_s": 1.3, "median_lifetime_ps": 8.9, "percent_of_heat_capacity_that_carries_half_the_heat": 2.7}, "frequency_below_which_heat_is_carried_cm-1": {"50%": 33, "90%": 60}, "percent_of_heat_by_frequency_cm-1": {"0 to 10": 8, "10 to 20": 19, "20 to 30": 15, "30 to 40": 21, "40 to 50": 16, "50 to 60": 10, "60 to 70": 4, "70 to 80": 1, "80 to 90": 0, "90 to 100": 0, "over 100": 5}, "percent_of_heat_by_branch": {"1": 24, "2": 27, "3": 12, "4": 9, "5": 6, "6": 7, "7 to 21": 15}, "modes_that_carry_the_most_heat": [{"branch": 3, "at": "q = (1/5, 0, 0)", "equivalent_wavevectors": 2, "frequency_cm-1": 16, "speed_km_per_s": 3.3, "lifetime_ps": 29, "percent_of_heat": 1.4}, {"branch": 1, "at": "q = (1/5, 1/17, 0)", "equivalent_wavevectors": 4, "frequency_cm-1": 10, "speed_km_per_s": 1.9, "lifetime_ps": 50, "percent_of_heat": 1.3}, {"branch": 2, "at": "q = (0, 1/17, 0)", "equivalent_wavevectors": 2, "frequency_cm-1": 9, "speed_km_per_s": 1.9, "lifetime_ps": 78, "percent_of_heat": 1.3}, {"branch": 1, "at": "q = (0, 0, 1/9)", "equivalent_wavevectors": 2, "frequency_cm-1": 8, "speed_km_per_s": 1.7, "lifetime_ps": 87, "percent_of_heat": 1.3}, {"branch": 2, "at": "q = (1/5, 0, 0)", "equivalent_wavevectors": 2, "frequency_cm-1": 7, "speed_km_per_s": 1.6, "lifetime_ps": 110, "percent_of_heat": 1.2}, {"branch": 1, "at": "q = (1/5, 0, 0)", "equivalent_wavevectors": 2, "frequency_cm-1": 7, "speed_km_per_s": 1.6, "lifetime_ps": 110, "percent_of_heat": 1.2}, {"branch": 2, "at": "q = (1/5, 1/17, 0)", "equivalent_wavevectors": 4, "frequency_cm-1": 14, "speed_km_per_s": 2.0, "lifetime_ps": 36, "percent_of_heat": 1.2}, {"branch": 2, "at": "q = (0, 1/17, 1/9)", "equivalent_wavevectors": 4, "frequency_cm-1": 13, "speed_km_per_s": 2.0, "lifetime_ps": 34, "percent_of_heat": 1.1}], "heat_capacity_weighted_anharmonic_linewidth_percent_of_frequency": 4.1, "that_linewidth_without_four_phonon_scattering_percent": 2.2, "cubic_forces_at_classical_thermal_displacements_percent_of_harmonic": 28, "four_phonon_percent_of_heat_carrying_phonons_scattering": 34, "tunnelling_percent_of_conductivity": 8}, "ground_state": {"method": "r²SCAN+rVV10", "program": "dft", "energy_above_hull_meV_per_atom": 9, "magnetic_order": "none"}, "notes_on_the_results": {"notes": ["The direction of the lowest principal value lies 39° from the normal to a and b.", "The conductivity would be 75% higher without four-phonon scattering, and 2% lower in the relaxation-time approximation. The rise without four-phonon scattering is more than those collisions' share suggests, partly since it rests on modes with little other scattering, which are sampled coarsely.", "Our own correction for the longest sound waves, which phono3py's mesh samples poorly, gives 8% of the conductivity.", "Tunnelling isn't calculated again for the mean values without four-phonon scattering, with one isotope of each element and in grains, but is held at 0.08 W/(m K).", "By the fitted force constants, the lowest optical mode at Γ is 23 cm⁻¹, moving the atoms mostly along b, with 73% of its kinetic energy on Te (70% on Te1) and 19% on In (16% on In1); and the lowest mode of the waves that double the cell, at the zone-boundary point q = (1, 0, 0), is 20 cm⁻¹, moving the atoms mostly along b, with 68% of its kinetic energy on Te (58% on Te1) and 24% on In (16% on In1). Under 40 cm⁻¹ the fit can be off by tens of cm⁻¹, and can hide a weak instability.", "At 600 K its phonons are strongly damped. Heat then also shifts their frequencies, which is left out, and can change the value by a third or more.", "A separate calculation of its harmonic spectrum, by frozen waves, found no imaginary mode at its own wavevectors.", "The remaining notes are on the crystal's structure and ground state.", "In r²SCAN+rVV10, a gap as narrow as this crystal's is often half the real one, or less."]}, "run_times": {"this_property": ["Drawing of randomly displaced supercells: 2 s on 4 vCPUs (AMD EPYC).", "r²SCAN+rVV10 single point, 210 runs: from 12 s (21 atoms, 3×3×3 k-mesh) to 71 s (35 atoms, 32 k-points) on 16 vCPUs (AMD EPYC), summing to 91 min.", "phono3py and FourPhonon, phonon Boltzmann transport with three-phonon scattering and randomly sampled four-phonon processes, after a fit of force constants to given forces (7 atoms, 1,530 three-phonon q-points): 6.2 min on 16 vCPUs (Intel Xeon).", "Together these used 26 vCPU-hours."]}}